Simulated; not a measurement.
{"property": "capture of carriers at a defect's level", "host": "β-Ga₂O₃", "formula": "Ga2O3", "space_group": "C2/m", "defect": "Pt on a site of Ga", "symbol": "Pt_Ga", "level": "(0/-1)", "lies_on": "site 2 of Ga's 2 kinds (6 O at a mean 2.00 Å in the crystal)", "series": ["Capture at the levels of Pt_Ga in β-Ga₂O₃", "Capture at the (0/-1) level of Pt_Ga in β-Ga₂O₃, alone and with a neighbouring defect", "Capture at the (0/-1) level of defects on a site of Ga in β-Ga₂O₃", "Capture at the (0/-1) level of Pt on a cation's site, in several hosts"], "method": "Every value is calculated by DFT, and not measured, in our plane-wave PAW DFT code. Each is under its method's name: the screened hybrid HSE06; DD-r²SCAN, which is r²SCAN with a share of 1/ε∞ = 0.265 of unscreened exact exchange; the middle-range hybrid HISS; or plain r²SCAN, whose gap is too narrow. The cell has 170 sites, on r²SCAN's lattice, with one mean-value k-point and smooth cutoffs centred on 510 eV (HSE06 and HISS) and 570 eV (DD-r²SCAN and r²SCAN). Each charge's start came from a search of many sites, shapes and spins in r²SCAN and HSE06. HSE06 relaxed those starts. To find two states that a downhill path joins, one charge's structure is then given the other charge and relaxed. Each method relaxed both states at those spins, and followed each along the line through the minima, with closed shells kept unpolarised. Lower electronic states were searched for at both minima's structures, and not at the other points. The points take a looser SCF tolerance than the default, which moved a test's energy by under 0.2 meV. Where the carrier leaves its orbital on the defect, the difference of the two curves is extended as a straight line. Levels have Kumagai and Oba's correction (Phys. Rev. B 89, 195205), and count from that method's own band edges. The ions beyond the cell are added, as a second vibration that a point charge displaces, to the relaxation energies, Huang–Rhys factors, light, barriers and cross-sections. Cross-sections follow Alkauskas, Yan and Van de Walle (Phys. Rev. B 90, 075202), on each method's anharmonic curves. All take HSE06's electron–phonon coupling with the bands within 26 meV of the edge, uncorrected for the cell's charge, and a point charge's Sommerfeld factor at HSE06's harmonic mean mass. That analysis is by our own code. There is no spin–orbit coupling, dispersion term, vibrational entropy or narrowing of the gap by vibrations.", "lab_check": {"result": "This kind missed most of the marks that were set before it was compared with measurements. Only its levels passed. The figures are HSE06's, mostly for Si, Ge and GaN, and no gate oxide or silicon nitride was checked.", "levels": "Passed in HSE06 and DD-r²SCAN, and missed in the other two. 55 of 57 were found, and missed by 0.13 eV on average (10% of the gap), and by up to 0.67. DD-r²SCAN's missed by 0.13, HISS's by 0.18 and r²SCAN's by 0.28. Differences within a host missed by 0.14 eV, which is 90% of their mean size, though those over 0.2 eV had the right sign in 93% of pairs. The only three in oxides (Ga₂O₃ and ZnO) were all about 0.4 eV too shallow (34 to 71% of their depth). HSE06's gaps of GaN and AlN are 8% too narrow, and the other hybrids' 5 to 16% too wide. Oxides' gaps may be further off.", "relaxation_energies": "Missed. 20 were too large by 0.17 eV on average (53% of the measured mean), as an offset and not a factor, and the other hybrids' were larger still. In GaN about 0.07 eV of that comes from how the measured ones are defined. Changes within a host were good to 28%, and those over 0.1 eV had the right sign in 96% of pairs. Ten phonon energies were 37% too low, largely as they leave out the ions beyond the cell.", "light": "Missed. All 16 energies were too low, by 0.45 eV on average (17%; DD-r²SCAN's missed by 12% and HISS's by 11%) and by up to 1.3 in ZnO, though changes over 0.2 eV within a host all had the right sign. Ten widths in GaN were within 11% on average, but their order was unreliable.", "cross_sections": "Missed badly. 30 of 44 got a value. The 16 that release under three times their relaxation energy were off by a median factor of 10, and by up to 10⁵. The other 14 were off by a median factor of about 6,000, and by up to 10¹⁰ or more, nearly all too low, as were all 7 at attractive centres.", "barriers": "Missed. The cross-sections' own had a value for only 11, which missed by 0.02 eV on average, or as much as their size. Of the 16 classical barriers on the curves, 8 were under 0.1 eV, and the rest were 0.12 to 2.3 eV. So a high barrier or a small cross-section here doesn't show that the real capture is slow."}, "known_error": "A random sample, of 69 levels of 25 defects, was repeated in HSE06 in a cell about twice as large, at one k-point. In gaps over 2 eV the levels moved by 0.3% of the gap on average, the relaxation energies by 1.5% of their mean and the barriers by 5% of theirs. In narrower gaps those were 1.3%, 7% and 27%, the last mostly in a few cases. Cross-sections typically moved under twofold, but at worst by over 10⁵ (in Ge). By the later, fuller set of those repeats, about one in nine distances between the minima, and one in seven Huang–Rhys factors, moved by 10% or more. Searching 26 crossings in all coordinates changed their barriers by about 20% of their mean, and lowered 5 by over 0.1 eV. In a small cell, VASP's HSE06 repeated 172 sums of the two relaxation energies to 0.3% of their mean in the wider gaps, and to 0.5% in the narrower. In one more it ended in another electronic state, and was 55% higher. A barrier that rests on an extended curve is rough. Searching 47 defects again, with three times the random moves, found a state that was over 0.1 eV lower at 5 of their 154 stable charges (3%), all in oxides.", "definitions": "Q is the mass-weighted distance along the straight line from the higher charge's minimum (x = 0) to the lower's (x = 1). A charge's relaxation energy is its energy at the other's structure above its own minimum. Its phonon energy is from the cell's curvature along Q about that minimum, and its Huang–Rhys factor counts the phonons in its relaxation. A barrier on the curves is the least classical energy at which the two states meet, with the carrier at its band's edge. Tunnelling or a crossing off the line can make a real activation energy far lower, and a repulsive centre's field adds to it. Marcus's is (released − λ)²/4λ, for the mean relaxation energy λ, where the two are within twofold. A capture is inverted if it releases more than the final charge's relaxation energy. Light's energies are vertical ones, between the level and that band's edge. They're given where they lie in the gap and both charges keep the carrier on the defect, and don't show that it glows. A width is at half height, for a Gaussian. It takes one vibration along the line for all those in the cell, and so is narrower than they would give wherever soft and stiff ones both take part. A cross-section is for direct capture by many phonons alone, into one final structure, and is the coefficient over √(3kT/m), with the density-of-states mass. It leaves out capture through excited or hydrogen-like states, other vibrations, Auger capture and light, so a real one can be far larger. The carrier is taken to be in its band, though many oxides trap holes by themselves. A host's atom between the sites, with an empty site beside it, has sometimes just swung aside by about 1 Å, with its bonds whole. A small v is a vacancy.", "notes_with_values_in_HSE06_unless_they_name_another_method": ["In this host HSE06 traps a hole with no defect, about 0.24 eV from its band's edge. So a defect binds one only by as much as its level is deeper than that.", "Some of these results are doubtful; see the notes after them."], "band_gap_eV": {"HSE06": 4.21, "DD-r²SCAN": 5.54, "HISS": 5.39, "r²SCAN": 3.02}, "level_above_valence_band_eV": {"HSE06": 4.09, "DD-r²SCAN": 4.81, "HISS": 4.73, "r²SCAN": 3.33}, "distance_between_the_minima_u½Å": {"HSE06": 3.0, "DD-r²SCAN": 2.92, "HISS": 2.87, "r²SCAN": 3.05}, "longest_move_of_an_atom_Å": {"HSE06": 0.46, "DD-r²SCAN": 0.45, "HISS": 0.45, "r²SCAN": 0.46}, "part_of_each_relaxation_energy_from_ions_beyond_the_cell_eV": 0.3, "states": [{"charge": 0, "net_spin_μB": 1, "structure_in_HSE06": "One Pt lies on a 6-fold site of Ga, with 6 O at 2.01 to 2.29 Å.", "relaxation_energy_eV": {"HSE06": 1.53, "DD-r²SCAN": 1.57, "HISS": 1.61, "r²SCAN": 1.43}, "phonon_energy_meV": {"HSE06": 39, "DD-r²SCAN": 41, "HISS": 42, "r²SCAN": 37}, "Huang_Rhys_factor": {"HSE06": 35.0, "DD-r²SCAN": 35.0, "HISS": 35.0, "r²SCAN": 34.0}}, {"charge": -1, "net_spin_μB": 0, "structure_in_HSE06": "One Pt lies on a 6-fold site of Ga, with 5 O at 2.01 to 2.60 Å.", "relaxation_is_a_rough_one_from_an_extended_curve_in": "r²SCAN", "relaxation_energy_eV": {"HSE06": 1.38, "DD-r²SCAN": 1.57, "HISS": 1.64, "r²SCAN": 1.03}, "phonon_energy_meV": {"HSE06": 32, "DD-r²SCAN": 33, "HISS": 34, "r²SCAN": 29}, "Huang_Rhys_factor": {"HSE06": 38.0, "DD-r²SCAN": 42.0, "HISS": 43.0, "r²SCAN": 29.0}}], "electron_capture": {"reaction": "Pt_Ga(0) + e⁻ → Pt_Ga(-1)", "centre": "neutral", "energy_released_eV": {"HSE06": 0.12, "DD-r²SCAN": 0.73, "HISS": 0.66, "r²SCAN": -0.31}, "Marcus's_barrier_eV": {"HSE06": 0.31, "DD-r²SCAN": 0.11, "HISS": 0.14, "r²SCAN": 0.48}, "absorbed_light_that_frees_the_carrier_eV": {"HSE06": 1.65, "DD-r²SCAN": 2.3, "HISS": 2.27, "r²SCAN": 1.12}, "direct_multiphonon_cross_section_at_300_K_cm²": {"HSE06": 3.8e-20, "DD-r²SCAN": 1.7e-16, "HISS": 4.9e-17, "r²SCAN": 1.4e-23}, "its_range_among_the_hybrids_in_decades": 3.7, "in_HSE06": {"coupling_eV_per_u½Å": 0.043, "coupling_taken_at": "Pt_Ga(-1)", "Sommerfeld_factor_at_300_K": 1.0, "coefficient_at_300_K_cm³_per_s": 8.6e-13, "cross_section_cm²": {"150 K": 1.9e-23, "450 K": 1e-18}, "its_activation_energy_near_300_K_eV": 0.24}}, "hole_capture": {"reaction": "Pt_Ga(-1) + h⁺ → Pt_Ga(0)", "centre": "attractive", "energy_released_eV": {"HSE06": 4.09, "DD-r²SCAN": 4.81, "HISS": 4.73, "r²SCAN": 3.33}, "barrier_rests_on_an_extended_curve_in": "DD-r²SCAN", "barrier_on_the_curves_eV": {"DD-r²SCAN": "over 2.5"}, "Marcus's_barrier_eV": {"HSE06": 1.19, "DD-r²SCAN": 1.68, "HISS": 1.49, "r²SCAN": 0.9}, "emitted_light_eV": {"HSE06": 2.56, "DD-r²SCAN": 3.25, "HISS": 3.13, "r²SCAN": 1.9}, "its_width_at_0_K_eV": {"HSE06": 0.56, "DD-r²SCAN": 0.57, "HISS": 0.59, "r²SCAN": 0.54}, "doubts_on_the_cross_section": "An attractive centre often captures much faster through its hydrogen-like states.", "direct_multiphonon_cross_section_at_300_K_cm²": {"HSE06": "under 1e-24", "DD-r²SCAN": "under 1e-24", "HISS": "under 1e-24", "r²SCAN": 1.1e-22}, "in_HSE06": {"coupling_eV_per_u½Å": 0.012, "coupling_taken_at": "Pt_Ga(-1)", "Sommerfeld_factor_at_300_K": 28.0}}, "agreement_between_methods": {"the_level_lies": {"in the gap's upper half": "HSE06, DD-r²SCAN and HISS", "outside the gap": "r²SCAN"}, "the_lower_barrier_on_the_curves_is": {"the electron's": "HSE06, DD-r²SCAN, HISS and r²SCAN"}, "the_electron's_capture_is": {"not inverted": "HSE06, DD-r²SCAN, HISS and r²SCAN"}, "the_hole's_capture_is": {"inverted": "HSE06, DD-r²SCAN, HISS and r²SCAN"}, "range_of_λ_among_the_hybrids_as_percent_of_its_mean": 11}, "atoms_in_HSE06": {"orbital_that_takes_the_carrier": "By Löwdin's projections at x = 0.5 and one k-point, which can make like atoms differ, it has 59% on Pt1 (mostly d), 16% on O5 (mostly p) and 12% on O6 (mostly p), and 1% on the half of the atoms that is furthest from the defect.", "bonds_and_near_distances_that_change_most_Å_from_0_to_-1": ["O5–Pt1 2.228 → 2.646", "O6–Pt1 2.291 → 2.604", "Ga1–O6 2.013 → 1.944", "Ga3–O6 1.969 → 1.916", "Ga4–O7 2.062 → 2.010", "Ga2–O5 1.888 → 1.845"], "columns": "atom | place at x = 0, in Å from the defect's middle | move to x = 1, in Å | moments at x = 0 and 1, in μB | Bader charges likewise", "nearest_atoms": ["Pt1 | 0.00 0.00 0.00 | -0.04 0.01 -0.01 | 0.62 0.00 | 1.38 0.94", "O1 | -1.96 0.00 -0.47 | -0.04 0.00 -0.01 | 0.01 0.00 | -1.23 -1.25", "O2 | 1.91 -0.02 0.64 | -0.03 -0.01 0.02 | 0.01 0.00 | -1.22 -1.24", "O3 | 0.34 -1.59 -1.20 | -0.02 -0.02 0.03 | 0.01 0.00 | -1.21 -1.23", "O4 | -0.15 1.56 1.33 | 0.00 0.04 -0.03 | 0.01 0.00 | -1.24 -1.25", "O5 | 0.47 1.73 -1.32 | 0.28 0.33 -0.17 | 0.16 0.00 | -1.25 -1.32", "O6 | -0.14 -1.75 1.48 | 0.01 -0.26 0.16 | 0.13 0.00 | -1.28 -1.33", "Ga1 | -0.01 -3.10 -0.01 | -0.01 0.01 0.04 | 0.00 0.00 | 2.06 2.06", "Ga2 | 0.02 3.10 -0.10 | 0.03 0.00 -0.04 | 0.00 0.00 | 2.05 2.04", "Ga3 | 1.73 -1.58 2.08 | -0.04 -0.01 0.01 | 0.00 0.00 | 2.05 2.05", "O7 | -0.16 -4.62 1.36 | 0.01 -0.07 0.01 | 0.00 0.00 | -1.35 -1.35", "O8 | 2.82 3.04 -2.47 | 0.15 0.02 -0.05 | 0.00 0.00 | -1.34 -1.33", "Ga4 | 0.01 -6.11 -0.05 | -0.01 0.00 0.01 | 0.00 0.00 | 2.05 2.05"]}, "curves_in_HSE06": {"columns": "x | Q in u½Å | the cell's energy in eV above its own minimum, of Pt_Ga(0) | of Pt_Ga(-1). Brackets mark a point that the curve leaves out, as one charge's electrons are changing their state there or before it, and a dash one that wasn't obtained.", "points": ["-1.49 | -4.48 | 4.328 | –", "-0.84 | -2.51 | 1.124 | –", "-0.56 | -1.69 | 0.619 | (1.852)", "-0.31 | -0.93 | 0.174 | (1.568)", "0.00 | 0.00 | 0.000 | (1.088)", "0.25 | 0.75 | 0.097 | 0.649", "0.50 | 1.50 | 0.358 | 0.285", "0.75 | 2.25 | 0.744 | 0.069", "1.00 | 3.00 | 1.230 | 0.000", "1.35 | 4.07 | 2.054 | 0.131", "1.76 | 5.28 | 3.167 | 0.596", "2.16 | 6.50 | 4.426 | 1.406", "2.58 | 7.75 | (5.762) | 2.608"]}, "repeats": {"HSE06_in_80_sites_at_one_k_point": {"level_above_valence_band_eV": 4.04, "distance_u½Å": 3.13, "relaxation_energies_eV": [1.55, 1.49], "barriers_eV": {"electron": 0.32, "hole": 1.54}, "sum_of_that_cell's_own_two_relaxation_energies_at_those_structures_eV": {"HSE06 in our DFT code": 2.28, "HSE06 in VASP 6.6.1, at 600 eV": 2.268}}}, "host_crystal": {"primitive_cell_Å": ["0.0000 3.0398 0.0000", "-1.3888 0.0000 5.6410", "6.1283 -1.5199 0.0022"], "supercell_matrix": [[-2, -2, -1], [-4, 1, 0], [1, -1, -2]], "nearest_image_Å": 12.6, "means_over_directions_in_r²SCAN": {"optical_permittivity": 3.78, "static_permittivity": 11.0, "mean_longitudinal_optical_phonon_meV": 80}, "masses_of_one_band_and_valley_in_HSE06": {"electron": {"density_of_states": 0.27, "harmonic_mean": 0.27}, "hole": {"density_of_states": 3.7, "harmonic_mean": 3.6}}}, "notes_on_the_results": {"notes_with_values_in_HSE06_unless_they_name_another_method": ["At the other charge's structure Pt_Ga(-1) has a lower electronic state than the one whose values are given: by 0.29 eV in HSE06 (net spin 0 μB) and 0.17 eV in DD-r²SCAN (net spin 0 μB).", "In HSE06 the curves leave out one or more points at or between the minima, from where the energy or slope breaks from their trend, so barriers beyond that are less sure.", "In r²SCAN the level lies outside the gap, so one of the two charges would give up its carrier to a band."]}, "run_times": ["HSE06 relaxation and search for lower electronic states in our DFT code, 3 runs (170 atoms): 24 to 30 s each on one H200.", "HSE06 in our DFT code: both charges' relaxations, the points of both curves, and the searches for lower electronic states, 2 runs (80 to 170 atoms): 120 to 204 s each on one H200.", "HSE06 relaxation of the perfect supercell, and band edges in the primitive cell, in our DFT code, 2 runs (80 to 170 atoms): 13 to 19 s each on one H200.", "HSE06 electron–phonon couplings with the band edges in our DFT code (170 atoms): 163 s on one H200.", "DD-r²SCAN in our DFT code: both charges' relaxations, the points of both curves, and the searches for lower electronic states (170 atoms): 323 s on one H200.", "DD-r²SCAN relaxation of the perfect supercell, and band edges in the primitive cell, in our DFT code (170 atoms): 23 s on one H200.", "HISS in our DFT code: both charges' relaxations, the points of both curves, and the searches for lower electronic states (170 atoms): 298 s on one H200.", "HISS relaxation of the perfect supercell, and band edges in the primitive cell, in our DFT code (170 atoms): 51 s on one H200.", "r²SCAN in our DFT code: both charges' relaxations, the points of both curves, and the searches for lower electronic states (170 atoms): 1,084 s on 32 vCPUs (AMD EPYC).", "r²SCAN relaxation of the perfect supercell, and band edges in the primitive cell, in our DFT code (170 atoms): 30 s on 32 vCPUs (AMD EPYC)."]}